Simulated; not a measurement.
{"formula": "GeTeSe", "space_group": "P1", "property": "refractive index and optical absorption", "method": {"name": "r²SCAN+rVV10 by independent particles, moved to HSE06's gap, without excitons, local fields, phonons or spin–orbit coupling", "program": "dft", "known_error": "In our tests on 54 crystals with direct gaps over 1.2 eV, it missed the refractive index measured below the gap by 3% on average, while Abbe numbers were about a quarter too high, and absorption near the edge was often only half the measured."}, "notes": ["Local fields would lower the index and the absorption most for light polarised perpendicular to its layers. In our tests on four layered semiconductors, that index less the one within the layers was 0.2 to 0.6 too high, so a large birefringence may be half the real one, and a small one many times too small or of the wrong sign. If p, d or f levels of Te form a band edge, spin–orbit coupling mixes them, which can brighten a weak or forbidden transition, though not one that parity forbids, and can shrink the spread between polarisations.", "Coordinates of k are in the reciprocal axes of the conventional cell."], "caution": "Some of these results are doubtful; see the notes after them.", "structure": {"cell": {"a": 3.849, "b": 6.477, "c": 7.692, "alpha": 97.2, "beta": 102.47, "gamma": 90.5}, "sites": [["Ge", "1a", 0, 0, 0], ["Ge", "1a", 0.1528, 0.5751, 0.292], ["Te", "1a", 0.0392, 0.1877, 0.3216], ["Te", "1a", 0.4128, 0.1046, 0.8005], ["Se", "1a", 0.02, 0.6314, 0.9882], ["Se", "1a", 0.7349, 0.7234, 0.4626]], "relaxed_in": "r²SCAN+rVV10", "starting_structure": "a calculated one from the Alexandria database"}, "values": {"refractive_index_at_long_wavelengths": 3.19, "electronic_permittivity": 10.2, "refractive_index_at_589_nm": 3.56, "refractive_index_at_589_nm_by_polarisation": {"at 10° from a": 3.16, "at 38° from c": 3.63, "at 47° from b": 3.89}, "birefringence_at_long_wavelengths": 0.263, "birefringence_at_589_nm": 0.73, "abbe_number": null, "onset_of_direct_absorption_at_1_per_μm_eV": 1.0, "onset_above_band_gap_eV": 0.16, "onset_of_direct_absorption_at_10_per_μm_eV": 1.91, "direct_absorption_at_589_nm_per_μm": 15, "efficiency_of_an_ideal_solar_cell_0.5_μm_thick_by_direct_absorption_percent": 24.5}, "ground_state": {"method": "r²SCAN+rVV10", "program": "dft", "energy_above_hull_meV_per_atom": 72, "magnetic_order": "none"}, "notes_on_the_results": {"notes": ["Every transition is moved up by 0.36 eV, which makes the least direct gap 0.97 eV, as in HSE06. The band gap in HSE06 is 0.84 eV, and without phonons nothing is absorbed between the two.", "The transition across r²SCAN+rVV10's least direct gap, at a point near k = (0, 0.34, 0.15), is weak: its Kane energy 2|p|²/m is 0.16 eV, as a mean over polarisations. The first transition at that point whose mean Kane energy is 1 eV or more lies 2.16 eV higher.", "Some polarisation reaches 1 per μm at 0.97 eV, and at 1.10 eV all of them do, a spread of 0.13 eV. The first polarisation lies at 35° from b and the last at 5° from c, 72° apart.", "Up to 8 eV, the mean ε₂, smoothed by 0.1 eV, has peaks of 4.0 at 1.3 eV, 8.2 at 2.6 eV and 12 at 4.7 eV.", "Light of 589 nm lies above the direct gap, so the index there is the real part of a complex one, which we haven't tested and which can change fast with the wavelength. The mean index doesn't rise from 656 nm to 486, where it is 3.48 and 3.32, so it has no Abbe number.", "The mean indices, the absorption, its onsets and the efficiency are from n and k averaged over the three principal polarisations, whose permittivities are the eigenvalues of the complex tensor. The electronic permittivity is the mean of those eigenvalues in the static limit, and so needn't be the mean index squared. At 589 nm the three polarisations have indices of 3.16, 3.64 and 3.89, and coefficients 4πk/λ of 21, 8.9 and 16 per μm. The onsets that are given for single polarisations are for linear ones, which needn't be these. Where the polarisations differ much, a real film or powder can be far from their mean, depending on its grains' size and orientation.", "Sunlight (AM1.5G) offers 52.5 mA/cm² above the band gap of 0.84 eV, of which a film 500 nm thick on a mirror, with no reflection at its front, absorbs 48.1 by direct transitions. With only the radiative loss of a perfect absorber with that gap, a film's efficiency would be 24.5%.", "Spin–orbit coupling, which is left out, narrows the least direct gap by 0.09 eV, and may move the onsets by as much.", "The onsets share the error of HSE06's gap. In our tests on 27 semiconductors to which it gave under 1 eV, HSE06 missed the measured gap by 0.2 eV on average.", "The remaining notes are on the crystal's structure and ground state.", "In r²SCAN+rVV10, a gap as narrow as this crystal's is often half the real one, or less."]}, "run_times": {"this_property": ["HSE06 single point with band energies (6 atoms, 84 k-points, bands at 6 k-points): 39 s on 16 vCPUs (AMD EPYC).", "HSE06 single point with band energies (6 atoms, 30 k-points, bands at 5 k-points): 46 s on 16 vCPUs (Intel Xeon).", "r²SCAN+rVV10 single point with independent-particle optics (6 atoms, 192 k-points, 96-point k-mesh for the optics, 79 bands, k·p interpolation between the k-points): 23 s on 16 vCPUs (AMD EPYC).", "r²SCAN+rVV10 single point with independent-particle optics (6 atoms, 192 k-points, 1 k-point for the optics, 11 empty bands): 19 s on 16 vCPUs (AMD EPYC).", "Together these used 34 vCPU-minutes.", "Of these, the runs added for an absorption spectrum (methods run: r²SCAN+rVV10) used 11 vCPU-minutes.", "A calculation may also rest on runs that weren't added for it."]}}